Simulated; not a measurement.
{"formula": "AgFe3(SO4)2(OH)6", "space_group": "R-3m", "property": "band gap and magnetic moments under pressure", "method": {"name": "r²SCAN+U (U = 2.5 eV on Fe), from cells of slightly less and more volume with the shape and atoms relaxed, at 0 K", "program": "dft", "known_error": "In our tests of r²SCAN on nine mostly stiff crystals without moments, the gap's dE/d ln V was on average 1.0 eV from the measured one and its dE/dP 7 meV per GPa, though a soft crystal's error per GPa can be many times that, and those tests say nothing of a magnet's slopes."}, "notes": ["The remaining notes are on the crystal's structure and ground state.", "In our tests on oxides, the gap in r²SCAN with a U missed measured ones by 0.5 eV on average, and was about as often too wide as too narrow.", "r²SCAN+U can choose the wrong magnetic order, or give one to a crystal that really has none."], "caution": "The crystal's structure or ground state is in some doubt; see the notes after the results.", "structure": {"cell": {"a": 7.374, "c": 16.433}, "sites": [["Ag", "3a", 0, 0, 0], ["Fe", "9d", 0.5, 0, 0.5], ["H", "18h", 0.1377, 0.8623, 0.5571], ["S", "6c", 0, 0, 0.3132], ["O", "6c", 0, 0, 0.4025], ["O", "18h", 0.1097, 0.8903, 0.7166], ["O", "18h", 0.1252, 0.8748, 0.1325]], "relaxed_in": "r²SCAN+U (U = 2.5 eV on Fe)", "starting_structure": "a measured one from the Crystallography Open Database"}, "values": {"gap_slope_with_pressure_meV_per_GPa": -34.4, "gap_slope_with_log_volume_eV": 2.13, "least_direct_gap_slope_with_log_volume_eV": 2.09, "log_moment_slope_with_log_volume": 0.04, "hydrostatic_bulk_modulus_GPa": 61.7}, "ground_state": {"method": "r²SCAN+U", "program": "dft", "energy_above_hull_meV_per_atom": 0, "band_gap_eV": 2.3, "magnetic_order": "antiferromagnetic"}, "notes_on_the_results": {"notes": ["With 2% less and more volume (steps of 0.02 in ln V), and the shape and atoms relaxed, in the same magnetic order, the pressure changes by +1.33 and −1.14 GPa, which is a bulk modulus of 61.7 GPa. Each 1% of volume changes a by 0.20% and c by 0.59%.", "The r²SCAN+U gap changes by −41 meV when squeezed and by +44 meV when stretched, so dE/d ln V is 2.13 eV and dE/dP is −34.4 meV per GPa.", "The least direct gap changes by −40 meV when squeezed and by +44 meV when stretched, so its dE/d ln V is 2.09 eV and its dE/dP is −33.9 meV per GPa.", "The integral of the spin density's size, which is 0.55 μB per atom, changes by −0.09% when squeezed and by +0.08% when stretched, so d ln m/d ln V is 0.04.", "The remaining notes are on the crystal's structure and ground state.", "A non-collinear magnetic order, of which none was calculated, is likely to be lower.", "In its magnetic order, a distortion shifts atoms by up to 0.06 Å, which is averaged out in the structure that is given."]}, "run_times": {"this_property": ["r²SCAN+U relaxation in a fixed cell, 7 runs (52 atoms, 90 k-points, spin-polarised): from 1.7 min (1 step) to 4.7 min (6 steps) on 16 vCPUs, summing to 22 min.", "r²SCAN+U single point with band energies, 3 runs (52 atoms, 90 k-points, spin-polarised): from 1.7 min to 2.2 min (both of those: bands at 41 k-points) on 16 vCPUs (AMD EPYC), summing to 5.7 min.", "Together these used 7.5 vCPU-hours."]}}